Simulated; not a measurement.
{"formula": "ErAgTe2", "space_group": "P-42_1m", "property": "large polarons", "method": {"name": "r²SCAN+rVV10, by Fröhlich's model and Feynman's solution of it, from the band masses, the Born charges and the vibrations at Γ, with the response to a field in r²SCAN", "program": "our DFT code", "known_error": "In our tests on six simple semiconductors and halides, the electrons' coupling lay within 20% of the value that follows from measurements in five (listed by Devreese, arXiv:cond-mat/0004497) and was half of it in CuCl (whose measured phonon we took from memory), and holes, edges of d or f bands and compounds of Pb, Bi or Po weren't tested; none of those tests used our PAW files with 4f in the core."}, "notes": ["Spin–orbit coupling is left out. Where an edge is made of the levels of Te, other than s levels, it can change that carrier's mass severalfold, and the other values change with the mass.", "With 4f held in the core, the band edges are those of the other electrons, and the real crystal may have a 4f level between them.", "Masses are in electron masses, at the polar phonons' energy from each band edge, and α is the Fröhlich coupling. The model leaves out short-range forces, which can trap a carrier whatever its α.", "Here k is in the reciprocal vectors of the cell that is given.", "The remaining notes are on the crystal's structure and ground state.", "Only estimates put some other structures of this formula higher, so one may still be lower. They rest partly on a stored DFT result in VASP's r²SCAN+rVV10, shifted by a fit to the scale of our DFT code's r²SCAN+rVV10, and partly on a structure that a learned potential relaxed, and DFT didn't.", "Er is calculated as trivalent, with its 4f electrons held in the core, so their moment and levels are left out. Its PAW file is pslibrary's, regenerated with an added f projector that was set by agreement with VASP.", "r²SCAN+rVV10 puts Cu's and Ag's filled d levels too high, so such a compound's gap is typically 0.6 to 1.1 eV too narrow, and can close.", "The ground state's values with spin–orbit coupling are our DFT code's without it, plus the changes that VASP finds in r²SCAN, since our DFT code can't add it with our PAW files that hold 4f electrons in the core."], "caution": "Some of these results are doubtful; see the notes after them.", "values": {"electron_frohlich_coupling": 0.748, "electron_polaron_binding_meV": 13, "electron_polaron_mass_m_e": 0.39, "hole_frohlich_coupling": 0.786, "hole_polaron_binding_meV": 14, "hole_polaron_mass_m_e": 0.46, "mean_longitudinal_polar_phonon_meV": 18}, "structure": {"cell": {"a": 7.056, "c": 4.588}, "sites": [["Ag", "2a", 0, 0, 0], ["Er", "2c", 0, 0.5, 0.1968], ["Te", "4e", 0.2026, 0.7026, 0.7096]], "relaxed_in": "r²SCAN+rVV10", "starting_structure": "a calculated one from the Materials Project"}, "ground_state": {"method": "r²SCAN+rVV10", "program": "our DFT code", "energy_above_hull_meV_per_atom": 0, "magnetic_order_without_4f_moments": "none"}, "notes_on_the_results": {"notes": ["ε∞ is 9.89 and ε₀ is 17.6, and 1/ε∞ − 1/ε₀, as a mean over directions, is 0.0443. The longitudinal polar modes that screen most lie between 16 and 21 meV.", "Electrons, at a point near k = (0, 0, 0.06): the conductivity mass is 0.34, and α uses ⟨√m⟩² = 0.37. Summed over the polar modes, α is 0.75, and with a mean phonon of 18 meV the length √(ħ/2mω) is 24.1 Å. The polaron is bound by 13.5 meV, and its mass is 0.39. With the band's anisotropy, the coupling is taken to add to the polaron's mass as α = 0.82 would in a round band.", "Holes, at Γ: the conductivity mass is 0.40, and α uses ⟨√m⟩² = 0.40. Summed over the polar modes, α is 0.79, and with a mean phonon of 18 meV the length √(ħ/2mω) is 22.9 Å. The polaron is bound by 14.2 meV, and its mass is 0.46.", "With so narrow a calculated gap, ε∞ and a light band's mass can be far off, and the polarons' values with them."]}, "run_times": {"this_property": ["Our DFT code, r²SCAN+rVV10 finite-difference Γ-point phonons with their ground state (8 atoms, 175 k-points): 2.9 min on 16 vCPUs (AMD EPYC).", "Our DFT code, r²SCAN DFPT permittivity and Born charges with their ground state (8 atoms, 175 k-points, 1,400-point k-mesh for the field's response in a reduced basis): 2.1 min on 16 vCPUs (AMD EPYC).", "Our DFT code, r²SCAN+rVV10 single point with band energies, 2 runs (8 atoms, 48 k-points, bands at 49 k-points): 21 s each on 4 vCPUs (AMD EPYC).", "Together these used 82 vCPU-minutes."]}}